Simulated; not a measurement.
{"formula": "Sc3Te", "space_group": "Pnma", "property": "magnetic ordering temperature, exchange couplings and magnons", "method": {"name": "r²SCAN linear response, with a classical Monte Carlo", "program": "The DFT code and UppASD 6.0.2"}, "notes": ["The spins are turned slightly, with all the electrons free to relax, and the energy is mapped on E = −Σ J e·e over pairs of unit vectors, so a positive J favours parallel spins.", "The Curie–Weiss temperature is much rougher than an ordering temperature, and can have the wrong sign where couplings compete.", "A coupling's neighbours are the number of such pairs that an atom of its first site has, on average.", "An element's sites are numbered as they come in the structure.", "The values leave out spin–orbit coupling."], "caution": "Some of these results are doubtful; see the notes after them.", "values": {"neel_temperature_K": 85, "mean_field_temperature_K": 113, "curie_weiss_temperature_K": 31, "model_keeps_the_order": true, "magnon_bandwidth_meV": 233, "fastest_magnon_speed_km_per_s": 50, "slowest_magnon_speed_km_per_s": 22, "mean_spins_with_what_they_induce_μB": {"Sc2": 0.39}, "chief_couplings": [{"pair": "Sc2–Sc2", "distance_Å": 3.18, "neighbours": 1, "spins": "parallel", "J_meV": 8.4}, {"pair": "Sc2–Sc2", "distance_Å": 3.24, "neighbours": 2, "spins": "opposed", "J_meV": 0.6}, {"pair": "Sc2–Sc2", "distance_Å": 3.77, "neighbours": 2, "spins": "opposed", "J_meV": -2.7}, {"pair": "Sc2–Sc2", "distance_Å": 3.91, "neighbours": 1, "spins": "parallel", "J_meV": 3.2}, {"pair": "Sc2–Sc2", "distance_Å": 4.41, "neighbours": 1, "spins": "parallel", "J_meV": -1.3}, {"pair": "Sc2–Sc2", "distance_Å": 5.28, "neighbours": 1, "spins": "parallel", "J_meV": 3.9}, {"pair": "Sc2–Sc2", "distance_Å": 5.58, "neighbours": 2, "spins": "opposed", "J_meV": -0.9}, {"pair": "Sc2–Sc2", "distance_Å": 5.58, "neighbours": 2, "spins": "opposed", "J_meV": 0.3}]}, "structure": {"cell": {"a": 6.826, "b": 9.192, "c": 6.184}, "sites": [["Sc", "4c", 0.0169, 0.25, 0.1553], ["Sc", "8d", 0.1999, 0.0372, 0.6196], ["Te", "4c", 0.3775, 0.25, 0.9012]], "relaxed_in": "r²SCAN", "starting_structure": "a calculated one from the Alexandria database"}, "ground_state": {"method": "r²SCAN", "program": "dft", "energy_above_hull_meV_per_atom": 50, "magnetic_order": "antiferromagnetic"}, "notes_on_the_results": {"notes": ["No d or f shell in it has a moment of over 0.25 μB, so the model takes the atoms with the largest moments for its spins. Such moments needn't act as rigid spins, so its temperatures may be far off.", "In this calculation it is a metal.", "All of one atom's couplings add up to: Sc2 +29.3 meV. In such a sum each counts as positive where it favours this order. The model fades them out between 12 and 24 Å, and each sum is of the faded ones, though the chief couplings are given whole. Couplings that aren't listed change these sums markedly. In the model, parallel spins lie 11 meV per spin above this order, with the structure held.", "In the model this order is stable against every small turn, so no spiral, canting or other order lies lower.", "Moments this small change their size as they turn, which the model leaves out, so the temperatures may be wrong by a factor of two or more.", "The magnons are from linear spin-wave theory without anisotropy. The higher magnons would be broadened by the electrons' spin flips. The model holds these small moments at a fixed size, so its magnons may be far off.", "The response is on a k-mesh of 256 points, with a smearing of 0.1 eV. The DFT code warned that this smearing is too wide for a gap on that mesh, so the couplings may be far from those at 0 K.", "A metal's distant couplings converge slowly. In our test on 142 metals of up to 16 atoms, by the force theorem, a k-mesh 1.5 times as fine, with the couplings faded out by 36 Å, changed the mean-field temperature by a median 1%. It changed those stiffnesses and magnon speeds that we would give as values by a median 3%, and one in ten by over 14%, and it reversed the order's stability against small turns in 9 of the metals.", "The remaining notes are on the crystal's structure and ground state.", "Another structure of this formula, one from Alexandria in space group Cmcm, lies 30 meV per atom below the crystal.", "DFT often gives a metal weak moments that the real one lacks, so this one's may not be real."]}, "run_times": {"this_property": ["r²SCAN single point (16 atoms, 36 k-points, spin-polarised, light settings): 23 s on 4 vCPUs (AMD EPYC).", "r²SCAN single point with exchange couplings (16 atoms, 256 k-points, spin-polarised): 62 min on 16 vCPUs (Intel Xeon).", "UppASD, classical Heisenberg Monte Carlo temperature scan with the model's ground state and spin waves (8 spins and 4,796 couplings per cell, supercells of some thousands of spins): 6.9 min on 2 vCPUs (AMD EPYC).", "Together these used 17 vCPU-hours."]}}